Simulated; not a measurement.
{"formula": "Rb2MnV2O7", "space_group": "P4_2/mnm", "property": "altermagnetism and spin splitting", "method": {"name": "r²SCAN+U (U = 1.7 eV on Mn and 1 eV on V)", "program": "dft", "known_error": "Its classing of a given order agreed with a second analysis for all 137 antiferromagnets in our tests, so it is as sure as the calculated order and structure."}, "notes": ["The remaining notes are on the crystal's structure and ground state.", "In our tests on oxides of divalent Mn or Ni, the gap in r²SCAN with a U was mostly too narrow, by up to 1.8 eV.", "r²SCAN+U can choose the wrong magnetic order, or give one to a crystal that really has none."], "caution": "Some of these results are doubtful; see the notes after them.", "structure": {"cell": {"a": 8.587, "c": 11.852}, "sites": [["Rb", "4f", 0.1488, 0.1488, 0], ["Rb", "4g", 0.3204, 0.6796, 0], ["Mn", "4d", 0, 0.5, 0.25], ["V", "8j", 0.3606, 0.3606, 0.2149], ["O", "4e", 0, 0, 0.3375], ["O", "8j", 0.36, 0.36, 0.3539], ["O", "16k", 0.0869, 0.6833, 0.3386]], "relaxed_in": "r²SCAN+U (U = 1.7 eV on Mn and 1 eV on V)", "starting_structure": "a calculated one from the Materials Project"}, "values": {"is_altermagnet": false, "largest_spin_moment_within_a_sphere_μB": 4.03, "best_other_order_less_best_altermagnet_meV_per_magnetic_atom": -0.1}, "ground_state": {"method": "r²SCAN+U", "program": "dft", "energy_above_hull_meV_per_atom": 0, "magnetic_order": "antiferromagnetic"}, "notes_on_the_results": {"notes": ["In the calculated order, spins are opposed in all of the Mn–Mn pairs at 5.93 Å and in all at 6.07 Å. The real crystal's pattern can be another.", "It isn't an altermagnet, since an inversion takes one spin's atoms to the other's, which makes the two spins' bands the same at every k-point. Of the orders that were searched, the best altermagnet lies within 0.5 meV per Mn of it, which is too close to rank. That compares the best order of each sort on the structure and k-points of the search's rougher runs, and so leaves out what each gains by relaxing."]}}